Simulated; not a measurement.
{"material": "amorphous SiO₂/largely crystalline HfO₂ with an oxide layer of 75% Ga and 25% Ge", "family": "dipole layers between amorphous silica and largely crystalline hafnia", "design": {"dopant": "Ge", "codopant": "Ga", "share": 75}, "added_cations_1e14_per_cm2": {"Ga": 5.44, "Ge": 1.81}, "method": "Learned potentials made this structure. NEP89 quenched the two films, and PET-MAD relaxed them, and then, with every mass set to 25 u, melted the middle of the stack at 5000 K, held it at 3200 K for 4.5 ps, cooled it to 1400 K in 9 ps and then to 100 K, and relaxed it. r²SCAN at 500 eV (PAW, Γ point, dipole correction) then relaxed it for up to 12 steps, towards 0.12 eV/Å. Atoms tagged 0 stayed where the potentials put them, and those tagged 2 moved as one body. The undoped stacks' and crystalline oxides' values were calculated beforehand in the DFT code, with the same PAW files. A threshold shift is the vacuum step of a blank, which is the same stack with a layer of HfO₂, less this stack's.", "check_against_measurements": "This method missed its check: for six elements, differences between mean shifts were 0.32 V off, where 0.25 was allowed and predicting no change gives 0.44. That supports a large change's direction, and not its size. The other quantities are unchecked. No measured shift was compared for Ga. No measured shift was compared for Ge.", "limits": "There is no silicon channel, gate metal or fixed charge, and the layer was put at the interface by hand. The potentials have no explicit long-range electrostatics. PET-MAD's energies favour large dipoles more than r²SCAN's do, so it probably exaggerates differences between layers. The slab's free faces can set its gap. The melt's height is fixed by an assumed volume for each oxide, which the added thickness mostly repeats.", "note": "This is one small glass. Its step scatters from glass to glass by 0.6 to 1.2 V, depending on the layer, so only the mean of many is a prediction. A state's shares are as the DFT code divides it among the atoms, and another division would give other shares.", "zero_of_the_shifts": "The blank only adds HfO₂ to HfO₂, which should shift nothing, yet its vacuum step lies 0.26 ± 0.05 V from that of the stack with no layer, for an unknown cause. So the zero of these shifts is unsure by about that much, and those from the blank were mostly more negative than the measured ones.", "threshold_shift_of_all_cells_V": {"mean": 0.175, "standard_error": 0.072, "cells": 128, "mean_from_the_stack_with_no_layer": 0.44}, "r2SCAN": {"vacuum_step_hafnia_less_silica_eV": -2.746, "slab_gap_eV": 3.202, "highest_filled_state_shares": {"Si": 0.03, "O": 0.95, "Hf": 0.0, "Ge": 0.0, "Ga": 0.01}, "lowest_empty_state_shares": {"Si": 0.02, "O": 0.51, "Hf": 0.27, "Ge": 0.08, "Ga": 0.13}, "threshold_shift_V": 0.88, "largest_force_left_eV_per_angstrom": 0.094, "dopants": {"Ga": {"effective_coordination_number": 4.14, "oxygen_bond_angstrom": 1.874, "share_of_its_oxygens_on_Si": 0.3, "share_of_its_oxygens_on_Hf": 0.61}, "Ge": {"effective_coordination_number": 3.9, "oxygen_bond_angstrom": 1.745, "share_of_its_oxygens_on_Si": 0.57, "share_of_its_oxygens_on_Hf": 0.14}}, "Si_O_Si_bridges": 42, "oxygens_on_one_Si": 13, "O_O_bonds": 0}, "structure_from_the_learned_potentials": {"cell_angstrom": [10.5, 10.5, 29.0], "elements": "Si O O O O Si O Si O O O O O O O O Si O O O O Si Si O Si Si Si Si O O O O O O O O O Si O O O Si Si O O O Si O Si Si Si Si O O Si O O O O O O O Si Si O O Si Si O Si O O O O O O O Hf O O O O O O Hf Hf Hf Hf Hf Hf Hf O O Hf Hf Hf Hf Hf Hf Hf Hf Hf Hf O O O O O Hf O O O Hf O O Hf O O O O O O O O O O O O O Hf O O Hf O O O O O Hf O O O O O O O Ge Ga O O Ga O O O Ga Ga Ga O O O Ge Ga O O O", "tags": "000001100110010111111111100010001000000110111110011101001001010011111110221112121112121112222121111112212212211121221112221222122211222211122112111111111111111111111", "positions_angstrom": [[9.438, 1.567, 7.542], [3.667, 6.087, 7.702], [10.252, 8.343, 5.922], [7.912, 2.169, 7.695], [0.241, 3.894, 8.824], [0.875, 9.377, 11.047], [4.418, 4.042, 10.29], [0.986, 3.529, 7.45], [6.335, 0.138, 7.457], [6.44, 5.912, 12.072], [7.072, 0.688, 12.821], [3.45, 8.221, 9.225], [4.907, 9.695, 5.565], [0.494, 2.421, 11.269], [9.073, 8.654, 8.421], [2.137, 1.261, 12.946], [2.01, 5.452, 11.976], [8.488, 1.861, 10.943], [1.445, 5.486, 10.435], [5.419, 2.518, 16.113], [4.264, 10.259, 13.097], [7.352, 7.209, 12.086], [7.525, 2.149, 12.211], [3.462, 6.069, 12.127], [10.444, 5.116, 9.895], [6.342, 1.71, 7.812], [2.511, 9.424, 8.635], [1.383, 8.343, 6.125], [1.799, 8.949, 12.266], [2.467, 2.821, 7.573], [5.47, 8.047, 7.505], [5.261, 2.635, 6.996], [6.267, 2.953, 11.677], [9.355, 0.16, 6.762], [1.267, 4.969, 6.776], [10.402, 2.577, 6.686], [9.43, 6.233, 9.162], [3.481, 10.419, 5.977], [10.253, 1.352, 8.936], [1.79, 10.095, 9.894], [5.414, 6.586, 9.646], [2.72, 5.62, 6.455], [4.119, 2.941, 15.256], [9.669, 4.893, 11.382], [5.865, 1.885, 9.341], [6.468, 8.378, 12.848], [1.142, 2.543, 12.74], [7.583, 8.795, 6.177], [6.082, 9.27, 6.642], [5.141, 2.663, 10.545], [3.731, 1.294, 12.722], [9.201, 7.732, 9.714], [2.229, 6.995, 5.692], [10.208, 10.476, 11.304], [9.071, 9.065, 6.833], [2.196, 9.582, 5.407], [1.941, 3.946, 12.675], [1.453, 8.596, 7.731], [3.56, 4.339, 5.789], [7.913, 7.839, 10.686], [3.37, 10.364, 7.617], [0.068, 8.081, 10.52], [4.518, 7.212, 8.514], [3.714, 2.834, 6.476], [9.386, 3.707, 16.174], [0.874, 6.286, 12.867], [9.26, 3.102, 14.58], [9.838, 5.718, 12.799], [0.126, 2.42, 13.998], [9.982, 1.392, 10.548], [4.119, 1.563, 11.201], [3.457, 1.497, 5.546], [0.358, 9.814, 21.567], [3.862, 2.04, 21.775], [9.811, 4.829, 14.215], [8.977, 0.652, 19.705], [2.04, 3.347, 19.912], [7.361, 0.568, 23.156], [5.63, 3.293, 19.89], [7.356, 9.814, 21.569], [3.84, 2.959, 18.213], [3.626, 8.298, 17.941], [8.526, 1.696, 15.478], [5.608, 6.975, 23.587], [7.297, 4.501, 19.512], [3.86, 0.566, 23.154], [0.075, 5.424, 16.237], [5.633, 1.985, 18.029], [1.969, 2.264, 17.722], [2.109, 8.405, 22.051], [9.109, 3.158, 22.071], [9.107, 4.532, 23.54], [2.11, 1.718, 23.591], [0.217, 10.275, 19.393], [5.609, 8.405, 22.051], [7.389, 10.004, 19.452], [0.536, 4.655, 19.531], [3.924, 4.598, 19.445], [5.846, 7.17, 18.364], [3.874, 6.329, 15.866], [3.873, 9.909, 19.312], [7.358, 5.824, 23.166], [3.858, 5.825, 23.165], [5.55, 8.571, 19.854], [9.108, 6.974, 23.586], [5.607, 9.779, 23.518], [9.564, 7.114, 16.251], [2.107, 4.532, 23.54], [5.61, 3.157, 22.072], [7.413, 3.075, 18.075], [5.598, 5.778, 19.825], [0.978, 4.051, 17.599], [0.358, 5.824, 23.164], [8.159, 3.06, 13.383], [3.857, 4.565, 21.586], [0.36, 0.568, 23.154], [5.616, 0.598, 19.585], [10.454, 6.267, 18.387], [1.225, 9.544, 15.224], [0.358, 4.566, 21.585], [5.608, 4.533, 23.54], [7.359, 4.566, 21.585], [2.006, 8.736, 19.914], [0.359, 2.043, 21.776], [9.112, 9.777, 23.519], [2.108, 6.974, 23.585], [2.178, 0.61, 19.011], [3.859, 7.288, 21.769], [0.358, 7.288, 21.768], [9.109, 8.404, 22.052], [1.878, 6.468, 16.383], [7.663, 6.104, 18.36], [2.111, 3.157, 22.071], [9.11, 1.717, 23.593], [7.358, 7.288, 21.768], [7.361, 2.042, 21.777], [2.259, 5.93, 19.542], [4.368, 2.321, 13.769], [1.812, 7.473, 18.352], [5.612, 1.717, 23.593], [2.11, 9.779, 23.52], [8.686, 9.427, 15.321], [9.16, 8.569, 19.884], [3.854, 9.813, 21.566], [4.328, 5.685, 17.701], [0.235, 8.897, 17.827], [7.663, 0.18, 15.792], [8.911, 2.22, 17.361], [4.007, 4.569, 15.082], [5.528, 7.506, 16.345], [10.273, 8.835, 15.916], [0.023, 1.421, 17.826], [7.388, 0.641, 17.48], [4.518, 0.107, 17.403], [4.684, 9.211, 16.209], [8.973, 7.508, 18.228], [4.927, 5.619, 11.084], [9.207, 3.829, 19.888], [2.724, 2.335, 15.895], [3.67, 8.28, 14.901], [5.997, 9.936, 13.314], [2.335, 9.072, 13.923], [8.718, 6.867, 12.949], [6.074, 10.145, 15.111], [7.411, 8.582, 18.001]]}, "structure_after_r2SCAN": {"cell_angstrom": [10.5, 10.5, 29.0], "elements": "Si O O O O Si O Si O O O O O O O O Si O O O O Si Si O Si Si Si Si O O O O O O O O O Si O O O Si Si O O O Si O Si Si Si Si O O Si O O O O O O O Si Si O O Si Si O Si O O O O O O O Hf O O O O O O Hf Hf Hf Hf Hf Hf Hf O O Hf Hf Hf Hf Hf Hf Hf Hf Hf Hf O O O O O Hf O O O Hf O O Hf O O O O O O O O O O O O O Hf O O Hf O O O O O Hf O O O O O O O Ge Ga O O Ga O O O Ga Ga Ga O O O Ge Ga O O O", "tags": "000001100110010111111111100010001000000110111110011101001001010011111110221112121112121112222121111112212212211121221112221222122211222211122112111111111111111111111", "positions_angstrom": [[9.438, 1.567, 7.542], [3.667, 6.087, 7.702], [10.252, 8.343, 5.922], [7.912, 2.169, 7.695], [0.241, 3.894, 8.824], [0.892, 9.386, 11.026], [4.428, 4.039, 10.311], [0.986, 3.529, 7.45], [6.335, 0.138, 7.457], [6.507, 5.852, 12.043], [7.183, 0.638, 12.701], [3.45, 8.221, 9.225], [4.907, 9.695, 5.565], [0.656, 2.398, 11.172], [9.073, 8.654, 8.421], [2.256, 1.25, 12.905], [2.065, 5.457, 11.937], [8.598, 1.953, 10.952], [1.472, 5.51, 10.41], [5.699, 2.336, 15.956], [4.348, 10.16, 12.982], [7.415, 7.152, 12.056], [7.578, 2.155, 12.178], [3.509, 6.096, 12.125], [10.465, 5.124, 9.87], [6.342, 1.71, 7.812], [2.511, 9.424, 8.635], [1.383, 8.343, 6.125], [1.866, 8.922, 12.189], [2.467, 2.821, 7.573], [5.47, 8.047, 7.505], [5.261, 2.635, 6.996], [6.304, 2.938, 11.66], [9.355, 0.16, 6.762], [1.267, 4.969, 6.776], [10.402, 2.577, 6.686], [9.43, 6.233, 9.162], [3.481, 10.419, 5.977], [10.253, 1.352, 8.936], [1.787, 10.122, 9.874], [5.43, 6.596, 9.642], [2.72, 5.62, 6.455], [4.393, 2.768, 15.119], [9.724, 4.861, 11.361], [5.916, 1.896, 9.34], [6.53, 8.314, 12.808], [1.272, 2.525, 12.648], [7.583, 8.795, 6.177], [6.082, 9.27, 6.642], [5.176, 2.667, 10.526], [3.827, 1.205, 12.617], [9.224, 7.734, 9.701], [2.229, 6.995, 5.692], [10.242, 10.494, 11.332], [9.071, 9.065, 6.833], [2.196, 9.582, 5.407], [2.043, 3.946, 12.631], [1.453, 8.596, 7.731], [3.56, 4.339, 5.789], [7.944, 7.828, 10.677], [3.37, 10.364, 7.617], [0.081, 8.091, 10.511], [4.518, 7.212, 8.514], [3.714, 2.834, 6.476], [9.591, 3.576, 16.097], [0.93, 6.263, 12.862], [9.37, 3.021, 14.499], [9.898, 5.685, 12.764], [0.218, 2.367, 13.864], [10.055, 1.403, 10.542], [4.166, 1.516, 11.103], [3.457, 1.497, 5.546], [0.624, 9.584, 21.358], [4.128, 1.81, 21.566], [9.898, 4.747, 14.142], [9.24, 0.421, 19.515], [2.294, 3.126, 19.711], [7.627, 0.338, 22.947], [5.89, 3.086, 19.701], [7.623, 9.584, 21.36], [4.105, 2.777, 18.035], [3.857, 8.14, 17.719], [8.743, 1.554, 15.369], [5.875, 6.745, 23.378], [7.565, 4.286, 19.309], [4.126, 0.336, 22.946], [0.326, 5.267, 16.065], [5.883, 1.773, 17.862], [2.237, 2.063, 17.556], [2.375, 8.175, 21.843], [9.376, 2.928, 21.862], [9.374, 4.302, 23.332], [2.377, 1.488, 23.382], [0.495, 10.071, 19.208], [5.876, 8.175, 21.842], [7.642, 9.792, 19.247], [0.804, 4.445, 19.318], [4.184, 4.413, 19.234], [6.128, 6.952, 18.157], [4.128, 6.165, 15.656], [4.128, 9.702, 19.124], [7.625, 5.594, 22.957], [4.125, 5.595, 22.956], [5.805, 8.341, 19.644], [9.375, 6.744, 23.378], [5.874, 9.549, 23.31], [9.817, 6.969, 16.087], [2.373, 4.302, 23.331], [5.877, 2.926, 21.863], [7.663, 2.844, 17.911], [5.87, 5.558, 19.614], [1.265, 3.857, 17.396], [0.625, 5.594, 22.956], [8.172, 3.021, 13.406], [4.124, 4.334, 21.377], [0.626, 0.338, 22.946], [5.869, 0.381, 19.427], [10.71, 6.058, 18.193], [1.5, 9.392, 15.12], [0.624, 4.336, 21.376], [5.875, 4.303, 23.331], [7.626, 4.336, 21.376], [2.276, 8.512, 19.724], [0.626, 1.813, 21.567], [9.378, 9.547, 23.311], [2.374, 6.744, 23.376], [2.445, 0.41, 18.857], [4.126, 7.058, 21.561], [0.624, 7.058, 21.559], [9.376, 8.173, 21.843], [2.138, 6.277, 16.195], [7.941, 5.886, 18.168], [2.377, 2.927, 21.862], [9.376, 1.487, 23.384], [7.625, 7.057, 21.56], [7.628, 1.812, 21.568], [2.509, 5.724, 19.349], [4.607, 2.154, 13.636], [2.073, 7.269, 18.149], [5.878, 1.487, 23.385], [2.377, 9.549, 23.311], [8.93, 9.305, 15.127], [9.417, 8.334, 19.686], [4.121, 9.583, 21.358], [4.555, 5.534, 17.513], [0.512, 8.711, 17.65], [7.881, 0.031, 15.618], [9.186, 2.034, 17.226], [4.276, 4.387, 14.941], [5.784, 7.334, 16.16], [10.508, 8.698, 15.734], [0.292, 1.228, 17.674], [7.618, 0.415, 17.325], [4.758, -0.063, 17.241], [4.909, 9.026, 16.055], [9.237, 7.309, 18.016], [4.976, 5.616, 11.071], [9.476, 3.61, 19.679], [3.002, 2.148, 15.743], [3.905, 8.121, 14.733], [6.1, 9.897, 13.186], [2.577, 8.938, 13.778], [8.775, 6.82, 12.928], [6.265, 10.039, 14.98], [7.674, 8.369, 17.802]]}, "run_times": ["melt and quench of 2 cells with the learned potential PET-MAD, 64 runs (165 atoms): 2,608 to 5,691 s each on 4 vCPUs (AMD EPYC, Intel Xeon).", "r²SCAN relaxation, 128 runs (165 atoms): 103 to 816 s each on 16 vCPUs (AMD EPYC, Intel Xeon).", "HSE06 single point, 4 runs (165 atoms): 396 to 759 s each on 16 vCPUs (AMD EPYC)."]}